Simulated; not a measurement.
{"material": "amorphous SiO₂/largely crystalline HfO₂ with an oxide layer of 75% Ti and 25% Ce", "family": "dipole layers between amorphous silica and largely crystalline hafnia", "design": {"dopant": "Ti", "codopant": "Ce", "share": 25}, "added_cations_1e14_per_cm2": {"Ce": 1.81, "Ti": 5.44}, "method": "Learned potentials made this structure. NEP89 quenched the two films, and PET-MAD relaxed them, and then, with every mass set to 25 u, melted the middle of the stack at 5000 K, held it at 3200 K for 4.5 ps, cooled it to 1400 K in 9 ps and then to 100 K, and relaxed it. r²SCAN at 500 eV (PAW, Γ point, dipole correction) then relaxed it for up to 12 steps, towards 0.12 eV/Å. Atoms tagged 0 stayed where the potentials put them, and those tagged 2 moved as one body. The undoped stacks' and crystalline oxides' values were calculated beforehand in the DFT code, with the same PAW files. A threshold shift is the vacuum step of a blank, which is the same stack with a layer of HfO₂, less this stack's.", "check_against_measurements": "This method missed its check: for six elements, differences between mean shifts were 0.32 V off, where 0.25 was allowed and predicting no change gives 0.44. That supports a large change's direction, and not its size. The other quantities are unchecked. No measured shift was compared for Ce. Measured with Ti alone, in other stacks: about +0.25 V for 1 nm of its oxide (Maeng et al., Applied Physics Letters 96, 082905, 2010).", "limits": "There is no silicon channel, gate metal or fixed charge, and the layer was put at the interface by hand. The potentials have no explicit long-range electrostatics. PET-MAD's energies favour large dipoles more than r²SCAN's do, so it probably exaggerates differences between layers. The slab's free faces can set its gap. The melt's height is fixed by an assumed volume for each oxide, which the added thickness mostly repeats.", "note": "This is one small glass. Its step scatters from glass to glass by 0.6 to 1.2 V, depending on the layer, so only the mean of many is a prediction. A state's shares are as the DFT code divides it among the atoms, and another division would give other shares.", "zero_of_the_shifts": "The blank only adds HfO₂ to HfO₂, which should shift nothing, yet its vacuum step lies 0.26 ± 0.05 V from that of the stack with no layer, for an unknown cause. So the zero of these shifts is unsure by about that much, and those from the blank were mostly more negative than the measured ones.", "threshold_shift_of_all_cells_V": {"mean": -0.278, "standard_error": 0.061, "cells": 122, "mean_from_the_stack_with_no_layer": -0.015}, "r2SCAN": {"vacuum_step_hafnia_less_silica_eV": -2.248, "slab_gap_eV": 1.723, "highest_filled_state_shares": {"O": 0.95, "Si": 0.01, "Hf": 0.01, "Ti": 0.01, "Ce": 0.01}, "lowest_empty_state_shares": {"O": 0.04, "Si": 0.0, "Hf": 0.0, "Ti": 0.0, "Ce": 0.96}, "threshold_shift_V": 0.352, "largest_force_left_eV_per_angstrom": 0.514, "dopants": {"Ce": {"effective_coordination_number": 4.74, "oxygen_bond_angstrom": 2.203, "share_of_its_oxygens_on_Si": 0.67, "share_of_its_oxygens_on_Hf": 0.33}, "Ti": {"effective_coordination_number": 4.43, "oxygen_bond_angstrom": 1.887, "share_of_its_oxygens_on_Si": 0.62, "share_of_its_oxygens_on_Hf": 0.29}}, "Si_O_Si_bridges": 38, "oxygens_on_one_Si": 20, "O_O_bonds": 0}, "structure_from_the_learned_potentials": {"cell_angstrom": [10.5, 10.5, 29.0], "elements": "O O O O Si Si O Si Si Si Si O O Si O O O O Si O O O Si O O O Si Si O Si Si Si Si O O O O Si O O O Si O Si O O O O Si O O O O O O Si Si O Si O O O O O Si O O O O Si O O Hf O O O O O O O O O O O O O O Hf O Hf O Hf O O Hf O O O O O Hf Hf O Hf O O O O O Hf O Hf Hf Hf O Hf O Hf O Hf O O O O O O Hf Hf Hf O Hf O O O Hf Hf Hf O O O O Hf Hf O Ti Ce Ti O O O O O O Ti Ti O O O Ti O O O O Ti Ce O O O", "tags": "111001101011111101001001001001000101011101111011100000110100111010100101112111121122211222112212121121212222222112221212121211122212112121121112111111111111111111111111", "positions_angstrom": [[1.483, 3.955, 11.2], [0.196, 6.088, 13.435], [2.112, 2.86, 13.414], [1.158, 9.436, 7.439], [10.282, 9.322, 8.245], [7.198, 5.118, 12.672], [3.161, 10.39, 13.594], [3.871, 9.848, 6.753], [2.512, 2.848, 11.808], [7.702, 5.45, 6.705], [4.385, 0.02, 9.494], [4.009, 5.87, 12.062], [1.057, 6.515, 10.794], [0.006, 6.67, 14.965], [6.311, 4.823, 11.352], [9.948, 2.208, 12.155], [6.388, 6.367, 6.506], [1.592, 9.234, 11.921], [8.786, 3.986, 9.098], [4.925, 8.612, 6.583], [10.197, 4.667, 9.454], [4.45, 1.598, 9.075], [5.206, 7.167, 7.266], [8.76, 0.114, 15.289], [5.641, 7.363, 8.831], [8.546, 9.056, 5.665], [4.724, 4.76, 11.098], [4.771, 2.083, 7.562], [7.656, 3.997, 5.97], [1.139, 5.079, 10.037], [1.164, 9.407, 5.827], [3.706, 4.853, 8.162], [9.131, 0.048, 6.068], [4.656, 4.855, 9.477], [3.899, 6.18, 7.226], [8.216, 3.066, 10.344], [9.299, 10.493, 7.698], [8.465, 1.958, 11.547], [7.254, 9.213, 13.431], [2.18, 1.339, 11.416], [9.624, 7.906, 7.785], [9.053, 9.392, 10.797], [4.025, 3.325, 11.53], [7.339, 10.01, 14.842], [5.876, 9.904, 9.392], [0.422, 7.996, 5.419], [3.91, 10.149, 10.976], [7.929, 8.498, 10.006], [6.32, 8.426, 9.892], [3.931, 3.467, 7.33], [6.352, 2.299, 7.429], [4.395, 0.877, 6.518], [0.125, 0.099, 5.362], [2.744, 9.601, 5.568], [0.313, 1.414, 17.614], [2.699, 10.405, 12.024], [9.46, 7.758, 6.149], [9.606, 8.443, 11.998], [7.792, 2.586, 6.776], [8.871, 6.288, 5.929], [7.393, 2.136, 12.782], [8.459, 0.378, 11.081], [8.685, 4.565, 12.525], [8.246, 1.367, 5.786], [6.393, 7.954, 12.905], [8.867, 2.793, 7.987], [2.532, 2.53, 16.036], [2.251, 5.004, 8.86], [7.91, 5.144, 8.31], [3.089, 3.243, 14.694], [3.472, 9.816, 8.341], [10.359, 9.5, 9.82], [1.898, 2.693, 18.227], [3.144, 7.757, 18.135], [1.522, 9.552, 23.636], [5.723, 5.963, 19.379], [0.8, 4.541, 18.304], [0.505, 2.511, 19.807], [3.188, 6.042, 20.014], [6.765, 6.054, 23.638], [3.203, 9.584, 19.963], [6.292, 6.147, 16.231], [1.837, 7.802, 21.819], [9.58, 9.557, 23.586], [9.576, 6.061, 23.593], [8.286, 0.739, 17.998], [1.35, 9.903, 16.382], [5.617, 0.804, 23.207], [4.367, 4.311, 21.626], [8.209, 6.057, 22.116], [8.44, 9.566, 19.942], [4.593, 7.686, 19.546], [4.367, 0.804, 21.62], [7.092, 4.306, 21.823], [7.939, 6.068, 17.148], [7.092, 0.805, 21.822], [3.312, 4.339, 17.9], [4.323, 6.064, 23.584], [8.988, 6.046, 19.908], [3.686, 6.662, 15.947], [5.621, 4.306, 23.21], [4.508, 0.79, 19.483], [7.091, 7.806, 21.825], [4.492, 4.438, 19.541], [1.84, 0.804, 21.818], [9.619, 0.805, 21.632], [9.579, 2.555, 23.587], [6.766, 9.556, 23.638], [1.837, 4.308, 21.813], [2.955, 9.553, 22.102], [4.324, 9.556, 23.575], [9.782, 0.897, 19.428], [1.959, 9.357, 18.25], [0.374, 0.804, 23.213], [9.618, 4.308, 21.633], [5.616, 7.805, 23.211], [0.713, 0.328, 14.203], [0.375, 4.304, 23.214], [8.348, 7.867, 18.004], [0.372, 7.802, 23.217], [3.04, 0.766, 18.043], [1.521, 6.05, 23.637], [0.441, 9.714, 19.498], [1.522, 2.557, 23.63], [4.516, 2.502, 14.424], [3.184, 2.555, 19.925], [7.181, 2.425, 17.97], [2.957, 6.055, 22.105], [8.207, 9.556, 22.114], [4.324, 2.556, 23.574], [9.721, 4.166, 19.511], [6.766, 2.555, 23.634], [5.665, 2.732, 19.249], [5.608, 8.092, 17.842], [8.209, 2.555, 22.113], [9.714, 7.929, 19.507], [2.956, 2.557, 22.1], [6.872, 2.822, 16.066], [8.424, 2.53, 19.905], [9.619, 7.802, 21.632], [10.038, 2.618, 15.254], [2.146, 6.046, 17.531], [7.035, 9.531, 18.217], [4.366, 7.804, 21.622], [6.417, 2.64, 14.307], [4.246, 0.623, 15.841], [10.354, 0.906, 15.712], [5.727, 0.693, 17.732], [5.796, 8.137, 11.41], [3.818, 9.218, 15.886], [7.373, 6.695, 12.908], [0.172, 8.255, 14.718], [9.088, 6.185, 15.59], [3.652, 6.442, 13.828], [5.183, 7.619, 16.075], [6.195, 0.667, 14.713], [5.732, 9.603, 19.778], [2.34, 7.599, 13.618], [1.699, 9.39, 14.625], [3.216, 4.798, 14.486], [1.104, 5.947, 15.892], [6.797, 9.08, 16.049], [5.206, 7.626, 14.007], [0.718, 7.616, 12.233], [10.321, 3.745, 13.48], [0.727, 7.466, 18.288], [8.3, 4.227, 17.971], [6.415, 4.427, 13.908]]}, "structure_after_r2SCAN": {"cell_angstrom": [10.5, 10.5, 29.0], "elements": "O O O O Si Si O Si Si Si Si O O Si O O O O Si O O O Si O O O Si Si O Si Si Si Si O O O O Si O O O Si O Si O O O O Si O O O O O O Si Si O Si O O O O O Si O O O O Si O O Hf O O O O O O O O O O O O O O Hf O Hf O Hf O O Hf O O O O O Hf Hf O Hf O O O O O Hf O Hf Hf Hf O Hf O Hf O Hf O O O O O O Hf Hf Hf O Hf O O O Hf Hf Hf O O O O Hf Hf O Ti Ce Ti O O O O O O Ti Ti O O O Ti O O O O Ti Ce O O O", "tags": "111001101011111101001001001001000101011101111011100000110100111010100101112111121122211222112212121121212222222112221212121211122212112121121112111111111111111111111111", "positions_angstrom": [[1.58, 3.991, 11.185], [0.276, 6.123, 13.554], [2.258, 2.776, 13.309], [1.158, 9.436, 7.439], [10.282, 9.322, 8.245], [7.304, 5.232, 12.555], [3.247, 10.502, 13.54], [3.871, 9.848, 6.753], [2.628, 2.862, 11.71], [7.702, 5.45, 6.705], [4.385, 0.019, 9.48], [4.12, 5.863, 12.042], [1.062, 6.525, 10.869], [0.067, 6.875, 15.009], [6.428, 4.922, 11.228], [10.048, 2.257, 12.067], [6.388, 6.367, 6.506], [1.521, 9.375, 12.05], [8.786, 3.986, 9.098], [4.925, 8.612, 6.583], [10.202, 4.663, 9.492], [4.45, 1.598, 9.075], [5.206, 7.167, 7.266], [8.808, 0.236, 15.027], [5.641, 7.363, 8.831], [8.546, 9.056, 5.665], [4.831, 4.79, 11.045], [4.771, 2.083, 7.562], [7.656, 3.997, 5.97], [1.15, 5.12, 10.047], [1.164, 9.407, 5.827], [3.706, 4.853, 8.162], [9.131, 0.048, 6.068], [4.694, 4.871, 9.438], [3.899, 6.18, 7.226], [8.218, 3.074, 10.326], [9.299, 10.493, 7.698], [8.558, 1.978, 11.49], [7.277, 9.336, 13.232], [2.266, 1.37, 11.272], [9.624, 7.906, 7.785], [9.059, 9.403, 10.762], [4.15, 3.339, 11.47], [7.385, 10.163, 14.611], [5.884, 9.928, 9.366], [0.422, 7.996, 5.419], [3.895, 10.074, 10.943], [7.932, 8.531, 9.964], [6.323, 8.446, 9.849], [3.931, 3.467, 7.33], [6.352, 2.299, 7.429], [4.395, 0.877, 6.518], [0.125, 0.099, 5.362], [2.744, 9.601, 5.568], [0.662, 1.62, 17.394], [2.718, 10.456, 11.983], [9.46, 7.758, 6.149], [9.583, 8.425, 11.947], [7.792, 2.586, 6.776], [8.871, 6.288, 5.929], [7.511, 2.233, 12.718], [8.505, 0.399, 11.061], [8.788, 4.659, 12.458], [8.246, 1.367, 5.786], [6.434, 8.023, 12.823], [8.867, 2.793, 7.987], [2.674, 2.618, 15.91], [2.251, 5.004, 8.86], [7.91, 5.144, 8.31], [3.142, 3.368, 14.562], [3.472, 9.816, 8.341], [10.382, 9.501, 9.817], [2.256, 2.824, 18.013], [3.934, 7.827, 17.775], [1.983, 9.696, 23.369], [6.275, 5.906, 19.073], [1.186, 4.676, 18.029], [0.904, 2.688, 19.597], [3.72, 6.177, 19.738], [7.226, 6.198, 23.372], [3.671, 9.659, 19.705], [6.544, 6.245, 15.992], [2.298, 7.946, 21.553], [10.041, 9.701, 23.32], [10.037, 6.205, 23.327], [8.75, 0.906, 17.661], [1.307, 9.737, 16.346], [6.078, 0.948, 22.941], [4.828, 4.456, 21.359], [8.67, 6.202, 21.85], [8.897, 9.771, 19.705], [5.187, 7.739, 19.324], [4.828, 0.948, 21.354], [7.553, 4.45, 21.556], [7.974, 6.375, 17.312], [7.552, 0.95, 21.556], [3.722, 4.404, 17.665], [4.784, 6.208, 23.318], [9.35, 6.25, 19.588], [3.975, 6.552, 15.732], [6.082, 4.45, 22.944], [4.916, 0.902, 19.209], [7.552, 7.95, 21.559], [4.91, 4.476, 19.285], [2.301, 0.948, 21.552], [10.08, 0.95, 21.366], [10.04, 2.7, 23.321], [7.227, 9.7, 23.372], [2.298, 4.452, 21.547], [3.416, 9.698, 21.836], [4.785, 9.701, 23.309], [10.222, 1.044, 19.176], [2.501, 9.375, 17.961], [0.835, 0.948, 22.947], [10.079, 4.452, 21.367], [6.077, 7.949, 22.945], [0.881, 0.548, 14.287], [0.836, 4.449, 22.948], [8.986, 8.192, 17.704], [0.833, 7.947, 22.951], [3.4, 0.876, 17.808], [1.982, 6.195, 23.37], [0.926, 9.905, 19.147], [1.982, 2.702, 23.364], [4.641, 2.77, 14.38], [3.618, 2.671, 19.684], [7.578, 2.574, 17.737], [3.418, 6.2, 21.839], [8.668, 9.7, 21.848], [4.785, 2.701, 23.308], [10.079, 4.337, 19.215], [7.226, 2.7, 23.368], [6.092, 2.809, 19.058], [6.495, 7.906, 17.756], [8.67, 2.7, 21.847], [10.235, 8.141, 19.252], [3.417, 2.701, 21.834], [7.129, 2.959, 15.874], [8.845, 2.659, 19.642], [10.08, 7.947, 21.366], [10.074, 2.776, 15.17], [2.589, 6.155, 17.363], [7.502, 9.708, 17.939], [4.827, 7.948, 21.356], [6.551, 2.828, 14.172], [4.391, 0.745, 15.606], [10.35, 1.088, 15.659], [6.118, 0.824, 17.504], [5.784, 8.145, 11.355], [3.777, 9.354, 15.869], [7.462, 6.803, 12.826], [0.185, 8.389, 14.373], [9.233, 6.388, 15.75], [3.711, 6.486, 13.767], [5.428, 7.622, 16.011], [6.245, 0.827, 14.483], [6.172, 9.693, 19.465], [2.47, 7.693, 13.572], [1.755, 9.477, 14.582], [2.837, 4.911, 14.368], [1.317, 6.611, 15.974], [6.822, 9.256, 15.844], [5.291, 7.739, 13.972], [0.687, 7.689, 12.307], [10.482, 3.844, 13.339], [1.489, 7.557, 18.464], [8.56, 4.419, 17.803], [6.44, 4.59, 13.764]]}, "run_times": ["melt and quench of 2 cells with the learned potential PET-MAD, 64 runs (168 atoms): 2,931 to 5,860 s each on 4 vCPUs (AMD EPYC).", "r²SCAN relaxation, 128 runs (168 atoms): 215 to 11,271 s each on 16 vCPUs (AMD EPYC, Intel Xeon).", "HSE06 single point, 4 runs (168 atoms): 455 to 694 s each on 16 vCPUs (AMD EPYC)."]}